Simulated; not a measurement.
{"formula": "Hf2VFe3", "space_group": "R-3m", "property": "optical response and colour of a metal", "method": {"name": "r²SCAN", "program": "dft", "known_error": "In our tests on 21 metals, its reflectance near 633 nm missed the measured one by 4 percentage points in the median, but by 19 to 28 in copper, TiN and AuAl₂, and in an earlier test by 38 in VN."}, "notes": ["The spectrum is that of independent particles, without local fields or spin–orbit coupling. The free electrons' damping isn't calculated, but taken as 0.1 eV. The transitions between bands are smeared by 0.1 eV, and their lifetimes, which would smooth peaks and dips, are left out.", "A reflectance is a flat surface's at normal incidence, and the colour is that of its mirror reflection in daylight. They and ε are means over polarisations. The film is free-standing and has that mean ε, and the sunlight is AM1.5G. The sphere is far smaller than the wavelength, and a value for a range is a mean over photon energy.", "These are the figures of the magnetic order that is given, and can change much with that order. The plasma energy and colour can be far off if the moments are false.", "The lowest plasmon is taken as the first energy at which ε₁ rises through zero with an ε₂ under 2, or under 5 if that zero is sharp. The strongest peak of energy loss can lie far higher. Over 8 eV ε₁ often grazes zero, so the plasmon can be many eV wide, and another zero could have counted. Its energy hasn't been tested against measurement.", "The remaining notes are on the crystal's structure and ground state.", "r²SCAN puts the magnetic metals Cr, Fe and Co too low in energy beside many of their compounds, so one that has been made can seem unstable, most of all where that element is among its competing phases.", "r²SCAN can give a metal moments that are too large, or that the real one lacks, and can choose the wrong order."], "structure": {"cell": {"a": 5.034, "c": 12.189}, "sites": [["Hf", "6c", 0, 0, 0.375], ["V", "3a", 0, 0, 0], ["Fe", "9d", 0.5, 0, 0.5]], "relaxed_in": "r²SCAN", "starting_structure": "a calculated one from the Alexandria database"}, "values": {"unscreened_plasma_energy_of_free_electrons_eV": 3.98, "polarisation_of_plasmon_and_onset": "none, as they are those of the mean ε", "lowest_plasmon_eV": 19.11, "interband_onset_eV": null, "reflectance_percent": {"450 nm": 55, "550 nm": 60, "633 nm": 60, "650 nm": 60}, "permittivity_at_633_nm": {"ε1": 0.94, "ε2": 31}, "interband_ε2": {"0.5 eV": 32, "0.75 eV": 27, "1 eV": 30, "1.25 eV": 30, "1.5 eV": 32, "2 eV": 30, "3 eV": 17, "5 eV": 8.5}, "colour_CIELAB": {"L*": 82, "a*": -1, "b*": 4, "C*": 4}, "sunlight_absorbed_by_an_opaque_piece_percent": 42, "daylight_through_a_10_nm_film_percent": 16, "width_of_hyperbolic_range_eV": 0.0, "absorption_of_a_small_sphere_in_water_um2_per_um3": {"400 to 700 nm": 12, "700 to 1350 nm": 3.7}, "mean_interband_ε2_from_800_to_2500_nm": 29}, "ground_state": {"method": "r²SCAN", "program": "dft", "energy_above_hull_meV_per_atom": 10, "magnetic_order": "ferrimagnetic"}, "notes_on_the_results": {"notes": ["The mean ε₁ first rises through zero at 0.72 eV, but with an ε₂ of 31 that is too damped to count as a plasmon. The lowest zero that is sharp, or has little loss, is the plasmon at 19.11 eV.", "Up to 8 eV, the mean ε₂ of the transitions between bands has a local peak of 35 at 1.7 eV. It is already over 1 at 0.3 eV, the lowest energy that is looked at, so no onset is given. A clear window, in which it stays under 1 just above the plasmon, is looked for only where the plasmon lies under 5 eV.", "At 633 nm, by axis, ε is −2.2 + 33i across c and 7.3 + 29i along c. Depending on the polarisation, it reflects 62% across c and 56% along c, a contrast of 6 points.", "The absorption of a small sphere of it in water has no strong, clear peak between 0.5 and 5 eV, but rises to 62 μm² per μm³ by 5 eV. The sphere's plasmon needs ε₁ near −3.5 and a small ε₂.", "From 2.44 eV to 2.78 eV, ε₁ is negative for one polarisation and positive for another, and that is the widest of several such stretches. But to count as hyperbolic it has to be larger in size than ε₂ in both, and no such range is 0.05 eV wide. Within that stretch it comes nearest at 2.56 eV, where ε is −4.1 + 20i across c and 2.7 + 20i along c."]}, "run_times": {"this_property": ["r²SCAN single point with independent-particle optics (6 atoms, 1,024 k-points, 58 empty bands, k·p interpolation between the k-points, spin-polarised): 42 min on 4 vCPUs (AMD EPYC)."]}}